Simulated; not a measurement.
{"formula": "Y6Ni2Pt", "space_group": "Immm", "property": "optical response and colour of a metal", "method": {"name": "r²SCAN", "program": "dft", "known_error": "In our tests on 21 metals, its reflectance near 633 nm missed the measured one by 4 percentage points in the median, but by 19 to 28 in copper, TiN and AuAl₂, and in an earlier test by 38 in VN."}, "notes": ["The spectrum is that of independent particles, without local fields or spin–orbit coupling. The free electrons' damping isn't calculated, but taken as 0.1 eV. The transitions between bands are smeared by 0.1 eV, and their lifetimes, which would smooth peaks and dips, are left out.", "A reflectance is a flat surface's at normal incidence, and the colour is that of its mirror reflection in daylight. They and ε are means over polarisations. The film is free-standing and has that mean ε, and the sunlight is AM1.5G. The sphere is far smaller than the wavelength, and a value for a range is a mean over photon energy.", "The lowest plasmon is taken as the first energy at which ε₁ rises through zero with an ε₂ under 2, or under 5 if that zero is sharp. The strongest peak of energy loss can lie far higher. Over 8 eV ε₁ often grazes zero, so the plasmon can be many eV wide, and another zero could have counted. Its energy hasn't been tested against measurement."], "values": {"unscreened_plasma_energy_of_free_electrons_eV": 1.63, "least_unscreened_plasma_energy_over_polarisations_eV": 1.3, "polarisation_of_plasmon_and_onset": "along c", "lowest_plasmon_eV": 12.07, "interband_onset_eV": null, "reflectance_percent": {"450 nm": 51, "550 nm": 56, "633 nm": 57, "650 nm": 57}, "permittivity_at_633_nm": {"ε1": -2.5, "ε2": 22}, "interband_ε2": {"0.5 eV": 73, "0.75 eV": 43, "1 eV": 29, "1.25 eV": 26, "1.5 eV": 27, "2 eV": 21, "3 eV": 10, "5 eV": 6.1}, "plasmonic_quality_−ε1/ε2_at_633_nm": 0.11, "colour_CIELAB": {"L*": 80, "a*": -1, "b*": 4, "C*": 4}, "sunlight_absorbed_by_an_opaque_piece_percent": 43, "daylight_through_a_10_nm_film_percent": 25, "width_of_hyperbolic_range_eV": 0.0, "absorption_of_a_small_sphere_in_water_um2_per_um3": {"400 to 700 nm": 18, "700 to 1350 nm": 5.2}, "mean_interband_ε2_from_800_to_2500_nm": 36}, "structure": {"cell": {"a": 9.399, "b": 9.577, "c": 9.58}, "sites": [["Y", "8l", 0, 0.315, 0.2508], ["Y", "8m", 0.1898, 0, 0.17], ["Y", "8n", 0.2691, 0.3242, 0], ["Ni", "4g", 0, 0.1599, 0], ["Ni", "4i", 0, 0, 0.3832], ["Pt", "2b", 0, 0.5, 0.5], ["Pt", "2d", 0.5, 0, 0.5]], "relaxed_in": "r²SCAN", "starting_structure": "a calculated one from the Alexandria database"}, "ground_state": {"method": "r²SCAN", "program": "dft", "energy_above_hull_meV_per_atom": 35, "magnetic_order": "none"}, "notes_on_the_results": {"notes": ["The free electrons' plasma energy is 1.63 eV (1.6 along a, 1.3 along b and 1.9 along c). The plasmon is given for light polarised along c, where the crystal conducts best. That polarisation's ε₁ first rises through zero at 0.86 eV, but with an ε₂ of 35 that is too damped to count as a plasmon. The lowest zero that is sharp, or has little loss, is the plasmon at 12.07 eV.", "For light polarised along c, the ε₂ of the transitions between bands is already over 1 at 0.3 eV, the lowest energy that is looked at, so no onset is given. A clear window, in which it stays under 1 just above the plasmon, is looked for only where the plasmon lies under 5 eV.", "At 633 nm, depending on the polarisation, it reflects 55% along a, 54% along b and 62% along c, a contrast of 8 points.", "The absorption of a small sphere of it in water has no strong, clear peak between 0.5 and 5 eV, but rises to 81 μm² per μm³ by 5 eV. The sphere's plasmon needs ε₁ near −3.5 and a small ε₂.", "From 0.86 eV to 1.38 eV, ε₁ is negative for one polarisation and positive for another, and that is the widest of several such stretches. But to count as hyperbolic it has to be larger in size than ε₂ in both, and no such range is 0.05 eV wide. Within that stretch it comes nearest at 1.16 eV, where ε is 11 + 22i along a, −5.9 + 27i along b and 8.2 + 29i along c."]}, "run_times": {"this_property": ["r²SCAN single point with independent-particle optics (18 atoms, 192 k-points, 331 bands, k·p interpolation between the k-points): 1.7 min on 16 vCPUs (AMD EPYC)."]}}